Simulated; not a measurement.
{"material": "amorphous Si₇₀C₁₃H₁₂N₅ at 2.350 g/cm³", "family": "covalent amorphous films", "design": {"base": "Si", "second": "C", "second_percent": 13, "third": "H", "third_percent": 12, "fourth": "N", "fourth_percent": 5, "packing": 99}, "nominal_atomic_percent": {"C": 13.0, "H": 12.0, "N": 5.0, "Si": 70.0}, "method": "One cell of this glass, which learned potentials quenched from the melt and DFT then relaxed. One cell's values scatter about the glass's. Springs hindered gas molecules from forming while it was hot, and where there is Si they also hinder any O from bonding to C or H. The density is an input. So fast a quench leaves far more dangling bonds than a real film has, and the composition may really crystallise or unmix. VASP then calculated the cells in r²SCAN+rVV10 at one k-point, without spin. A cell counts as relaxed if no force is over 0.15 eV/Å. A learned potential proposes how the ions follow a strain or a field, and directions in which it slides are pinned. That can leave one cell's modulus a fifth too high. The moduli are Voigt's averages, an upper bound. Neighbours are counted within 0.4 Å of the sum of their covalent radii but not across four-membered rings, and their means are over the atoms other than hydrogen. The mean bond length averages each kind of bond's median, and leaves out bonds to hydrogen. The formation energy is from the elements' crystals and molecules, whose runs had their own cutoff and k-meshes, with no correction. The electrons' responses are plain r²SCAN's. The spectrum is of independent electrons on a finer mesh, with the empty bands raised by HSE06's shift. The index is at 633 nm, from ε∞ in a finite field, with that spectrum's dispersion. A defect's absorption can pull a cell's index below √ε∞.", "check_against_measurements": {"summary": "Against measurements on deposited films, at their measured densities, this method's mean error, and its root-mean-square error in a change, were: Young's modulus 15% high and 31% (9 cases, and 4 with no value); index 31% high and 76% (10 cases, and 7 with no value); dielectric constant κ 4% low and 23% (13 cases, and 1 with no value). Over amorphous materials of all sorts, they were 1% high and 2% for 50 bond lengths, and 1% high and 13% for 53 coordination numbers. The index did no better than predicting no change. No formation energy or thermal conductivity was compared.", "properties": {"Young's modulus": {"bar": "missed, with an error in a change of 31%, against a bar of 22% and 143% for predicting no change", "least_change_taken_as_resolved": "37%"}, "dielectric constant κ": {"bar": "missed, with an error in a change of 23%, against a bar of 15% and 40% for predicting no change", "least_change_taken_as_resolved": "27%"}, "mean bond length": {"bar": "missed, with an error in a change of 2.7% among films, against a bar of 2% and 22% for predicting no change", "least_change_taken_as_resolved": "4%"}, "mean coordination number": {"bar": "missed, with an error in a change of 13% (15% among films), against a bar of 10% and 69% for predicting no change", "least_change_taken_as_resolved": "17%"}}, "failed": {"refractive index": "an error in a change of 76%, against a bar of 3.5% and 18% for predicting no change"}}, "atoms_in_the_cell": {"C": 14, "H": 12, "N": 6, "Si": 75}, "density_g_per_cm3": 2.35, "youngs_modulus_gpa": 136.899, "mean_coordination": 3.916, "mean_bond_length_angstrom": 2.169, "formation_energy_ev_per_atom": 0.13, "pressure_gpa": -1.374, "static_dielectric_constant": 13.988, "refractive_index": 3.567, "bulk_modulus_gpa": 81.802, "shear_modulus_gpa": 56.057, "electronic_dielectric_constant": 11.621, "hse06_gap_between_levels_at_gamma_ev": 0.573, "failures": [], "structure_from_the_learned_potential": {"cubic_cell_side_angstrom": 11.876, "positions_angstrom": {"C": [[11.223, 11.381, 10.812], [0.786, 8.591, 11.329], [7.061, 11.173, 4.619], [1.917, 10.828, 9.498], [11.092, 1.341, 1.479], [11.322, 9.308, 8.565], [1.814, 9.723, 6.36], [4.284, 10.911, 4.996], [2.411, 8.071, 8.441], [5.371, 1.143, 6.901], [2.71, 0.675, 0.534], [8.937, 11.117, 7.115], [6.608, 8.656, 6.398], [0.752, 10.446, 1.762]], "H": [[7.481, 6.631, 1.82], [1.967, 8.163, 4.157], [3.659, 8.525, 2.844], [8.288, 8.261, 10.642], [6.096, 6.789, 10.908], [1.801, 0.817, 11.815], [11.832, 4.065, 9.559], [11.54, 7.891, 1.944], [6.312, 9.168, 10.652], [3.73, 7.671, 0.653], [11.198, 10.366, 6.097], [7.943, 9.941, 9.304]], "N": [[9.729, 3.798, 0.948], [1.327, 1.845, 9.834], [9.081, 9.219, 4.822], [9.73, 1.95, 10.666], [5.471, 1.852, 4.105], [11.684, 0.24, 7.956]], "Si": [[2.002, 4.75, 4.244], [8.934, 6.353, 7.93], [6.011, 1.125, 0.543], [2.942, 7.587, 1.927], [0.679, 3.301, 10.63], [2.289, 9.667, 11.042], [3.648, 5.482, 2.757], [0.851, 0.552, 4.563], [9.701, 10.19, 3.515], [8.454, 2.703, 7.33], [3.576, 0.863, 7.449], [0.611, 0.278, 9.522], [11.678, 1.316, 6.525], [9.372, 8.464, 11.637], [8.627, 0.263, 4.107], [11.568, 11.585, 0.761], [10.491, 6.393, 11.487], [5.967, 3.447, 4.744], [1.141, 6.674, 8.574], [10.368, 5.28, 1.6], [5.908, 7.918, 9.961], [5.707, 11.51, 7.986], [5.583, 0.416, 5.151], [10.694, 2.626, 0.108], [0.109, 10.5, 3.529], [5.07, 5.715, 4.609], [8.572, 6.219, 2.758], [10.726, 10.691, 7.462], [8.349, 3.267, 1.894], [3.848, 10.986, 9.41], [7.945, 10.014, 5.88], [2.594, 10.828, 1.272], [6.796, 7.343, 7.853], [0.55, 2.11, 2.73], [8.026, 11.702, 0.537], [4.102, 0.701, 11.135], [3.916, 4.021, 0.988], [2.617, 11.342, 5.74], [6.524, 9.708, 3.308], [11.829, 4.372, 3.229], [3.096, 6.148, 5.823], [6.164, 2.872, 7.008], [2.401, 4.89, 11.238], [6.625, 7.644, 4.78], [4.389, 10.755, 3.052], [11.185, 9.493, 10.481], [9.1, 4.625, 6.202], [8.046, 4.291, 4.025], [3.743, 8.58, 9.649], [0.816, 8.606, 1.312], [1.065, 3.396, 6.216], [9.355, 0.918, 6.198], [4.824, 1.163, 2.631], [5.032, 9.725, 6.439], [9.006, 7.486, 4.653], [11.278, 4.83, 5.444], [3.116, 8.369, 6.728], [2.818, 2.072, 1.792], [8.354, 9.647, 1.628], [1.331, 9.589, 8.202], [8.876, 3.021, 9.59], [10.972, 7.58, 7.814], [0.831, 6.748, 10.851], [9.185, 1.136, 2.064], [5.75, 4.789, 8.464], [9.427, 0.235, 10.569], [6.288, 3.446, 0.542], [7.031, 4.243, 10.361], [2.184, 4.896, 7.572], [11.19, 7.175, 5.535], [8.047, 11.316, 8.748], [3.587, 4.335, 9.277], [0.9, 8.85, 4.942], [3.064, 2.041, 9.446], [9.093, 5.289, 9.993]]}}, "structure_relaxed_by_dft": {"cubic_cell_side_angstrom": 11.876, "positions_angstrom": {"C": [[11.215, 11.363, 10.816], [0.797, 8.572, 11.34], [7.047, 11.189, 4.628], [1.955, 10.824, 9.49], [11.069, 1.322, 1.476], [11.33, 9.28, 8.577], [1.798, 9.717, 6.357], [4.27, 10.918, 4.998], [2.445, 8.056, 8.446], [5.245, 1.24, 6.869], [2.672, 0.691, 0.529], [8.927, 11.11, 7.123], [6.61, 8.687, 6.432], [0.745, 10.445, 1.767]], "H": [[7.512, 6.631, 1.816], [1.905, 8.142, 4.137], [3.639, 8.499, 2.948], [8.287, 8.242, 10.606], [6.1, 6.728, 10.918], [1.773, 0.849, 11.785], [11.829, 4.073, 9.546], [11.585, 7.884, 2.012], [6.328, 9.126, 10.754], [3.833, 7.772, 0.705], [11.181, 10.322, 6.115], [7.873, 9.912, 9.257]], "N": [[9.71, 3.799, 0.93], [1.323, 1.84, 9.849], [9.066, 9.211, 4.823], [9.723, 1.922, 10.654], [5.508, 1.886, 4.07], [11.673, 0.211, 7.976]], "Si": [[2.055, 4.68, 4.238], [8.961, 6.315, 7.935], [5.988, 1.125, 0.52], [2.981, 7.624, 1.931], [0.664, 3.301, 10.614], [2.319, 9.649, 11.064], [3.631, 5.501, 2.733], [0.816, 0.534, 4.572], [9.69, 10.189, 3.519], [8.426, 2.684, 7.326], [3.299, 1.377, 7.069], [0.625, 0.259, 9.525], [11.677, 1.326, 6.573], [9.363, 8.444, 11.61], [8.626, 0.267, 4.114], [11.612, 11.605, 0.736], [10.508, 6.39, 11.486], [5.991, 3.496, 4.72], [1.168, 6.654, 8.586], [10.403, 5.268, 1.595], [5.915, 7.896, 10.015], [5.575, 11.621, 7.983], [5.567, 0.453, 5.147], [10.676, 2.623, 0.09], [0.075, 10.499, 3.531], [5.055, 5.733, 4.58], [8.632, 6.26, 2.737], [10.712, 10.664, 7.483], [8.338, 3.271, 1.895], [3.889, 10.934, 9.464], [7.948, 10.029, 5.885], [2.582, 10.841, 1.271], [6.841, 7.389, 7.889], [0.537, 2.089, 2.752], [7.993, 11.693, 0.545], [4.073, 0.674, 11.124], [3.9, 4.035, 0.98], [2.597, 11.361, 5.745], [6.504, 9.71, 3.309], [11.848, 4.347, 3.246], [3.093, 6.153, 5.812], [6.146, 2.927, 6.984], [2.393, 4.876, 11.235], [6.614, 7.651, 4.805], [4.382, 10.791, 3.054], [11.191, 9.468, 10.487], [9.202, 4.586, 6.206], [8.084, 4.34, 4.024], [3.762, 8.563, 9.686], [0.834, 8.602, 1.326], [1.39, 3.197, 6.25], [9.356, 0.916, 6.204], [4.812, 1.192, 2.617], [5.023, 9.768, 6.468], [8.985, 7.479, 4.659], [11.431, 4.746, 5.499], [3.123, 8.379, 6.725], [2.802, 2.084, 1.794], [8.349, 9.641, 1.621], [1.347, 9.573, 8.209], [8.892, 3.015, 9.584], [10.992, 7.538, 7.829], [0.842, 6.733, 10.853], [9.16, 1.138, 2.063], [5.753, 4.813, 8.468], [9.394, 0.213, 10.566], [6.271, 3.445, 0.517], [7.048, 4.231, 10.34], [2.232, 4.9, 7.577], [11.184, 7.111, 5.543], [7.969, 11.309, 8.728], [3.607, 4.326, 9.302], [0.859, 8.836, 4.945], [3.059, 2.0, 9.375], [9.117, 5.264, 10.011]]}}, "run_times": ["melt and quenches on learned NEPs in LAMMPS, and an anneal on PET-MAD-S 1.6, 6 runs (107 to 112 atoms): 2,361 to 6,845 s each on 4 vCPUs (AMD EPYC, Intel Xeon).", "r²SCAN+rVV10 relaxation in VASP, 6 runs (107 to 112 atoms): 391 to 714 s each on 16 vCPUs (AMD EPYC, Intel Xeon).", "r²SCAN response to a field in VASP, 4 runs (107 atoms): 879 to 3,147 s each on 16 vCPUs (AMD EPYC, Intel Xeon).", "r²SCAN+rVV10 force constants in VASP, 4 runs (107 atoms): 812 to 1,163 s each on 16 vCPUs (AMD EPYC).", "r²SCAN+rVV10 elastic constants in VASP, 6 runs (107 to 112 atoms): 846 to 1,286 s each on 16 vCPUs (AMD EPYC, Intel Xeon).", "HSE06 levels in VASP, 4 runs (107 atoms): 126 to 250 s each on 16 vCPUs (AMD EPYC, Intel Xeon).", "r²SCAN optical spectrum in VASP, 4 runs (107 atoms): 522 to 791 s each on 16 vCPUs (AMD EPYC, Intel Xeon)."]}